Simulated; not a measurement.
{"material": "Eu on InAlAs₂(110)", "family": "semiconductors under one contact", "design": {"semiconductor": "InAlAs2", "face": "(110)", "contact": "Eu"}, "name": "Eu on InAlAs₂(110)", "semiconductor": "InAlAs2", "semiconductor_face": "(110)", "contact": "Eu", "contact_structure": "bcc", "contact_space_group": "Im-3m", "spin": "collinear, started from parallel moments", "terminating_element": null, "segregated_element": null, "method": "Periodic cells of alternating semiconductor and contact, each with two interfaces and its own orientation of the contact, which takes the strain. The learned potential PET-MAD chose each cell's endings and arrangement. Our DFT code then relaxed all but the semiconductor's middle in r²SCAN (PAW, 480 eV). A barrier joins r²SCAN's Fermi level to the bulk's HSE06 band edges through the electrostatic potential in that middle, with spin–orbit coupling in the valence edge. It and the interface energy are means of the cell's two interfaces. The interface energy is against the bulk semiconductor and the strained contact, whose strain energy is r²SCAN's, at the chemical potentials given, which are in the middle of any range that is left free, and against the pure element for any added atoms. What any stress in that crystal adds to their difference is taken out. The comparison with measurements doesn't test that strain energy. The interface energy with no reservoir has each cell at the potentials that favour it least, of those that the two crystals allow with the difference between the two mixed elements held as given. A relaxation has settled once its forces are under 0.12 eV/Å and the next step promises under 0.03 eV, or once they are under 0.35 eV/Å and two steps have gained under 0.03 eV.", "check_against_measurements": {"summary": "The calculated electron barriers were compared with 84 published values, for cleanly laid metals and a few silicides on 16 semiconductors, and their difference between two semiconductors under one contact was 0.42 eV off (root mean square), or 0.38 eV without two partly finished cases. Diamond, SiC, GaN and ZnO were then set aside, as their barriers had been 0.6 to 1.2 eV off in separate checks of changing the contact, and on the other eleven it was 0.30 eV off, against 0.58 eV for predicting none, with barriers that were 0.16 eV too low on average, and nearly 0.4 eV on ZnS, ZnTe and CdTe. The difference between two contacts on one III–V crystal was worse than predicting none, and so was that between two nitrides or other such compounds on Si or Ge. On Ge, counting a later comparison, six of the seven contacts that were calculated under 0.35 eV measure 0.49 to 0.60. The ordered alloys, InAs, GaSb, AlSb, AlP, BP, BAs, BeTe, CdSe, the polar faces of CdS, compound contacts on any of these but Si and Ge, hole barriers, interface energies and the effect of changing the face are unchecked.", "properties": {"electron barrier": {"bar": "missed, with an error in a change of 0.42 eV, against a bar of 0.40 and 1.50 for predicting no change, once two partly finished cases are counted", "least_change_taken_as_resolved": "0.45 eV"}}, "failed": {"a barrier's change between two contacts on one III–V crystal": "an error in a change of 0.22 eV, against a bar of 0.40 and 0.17 for predicting no change", "a barrier's change between two nitrides or other such compounds on Si or Ge": "an error in a change of 0.36 eV, against a bar of 0.40 and 0.26 for predicting no change"}}, "notes": ["arsenic's chemical potential is against its layers as r²SCAN relaxed them, which lie much further apart than in grey arsenic", "every interface is clean and at 0 K; the search lets the outer 3 to 4 Å of each crystal mix, which for a reactive metal can take up most or all of the contact, as that may be only 11 Å thick", "the search is short and can miss the lowest arrangement, and the barriers have no image lowering or band bending", "the k-mesh is shifted to leave out the zone's centre, so states at a band's very edge aren't sampled; a negative barrier means that the Fermi level lies in the band, and its size is rough", "VASP supplied the band edges' small steps from the k-mesh to the true extrema, and the spin–orbit shift", "the learned potential was given Sr in place of Eu", "the two mixed elements' chemical potentials differ as the energies of formation of InAs and AlAs do, or as nearly as the contact allows", "InAlAs₂ is an ordered crystal, which stands for the alloy with equal parts"], "caution": "Some of these results are doubtful; see the notes after them.", "electron_barrier_eV": 0.52, "hole_barrier_eV": 0.84, "hse06_band_gap_eV": 1.36, "interface_energy_J_per_m2": -3.13, "interface_energy_with_no_reservoir_J_per_m2": -2.85, "values_are": "means over the cells", "cells_without_a_result": 0, "barrier_standard_error_eV": 0.44, "barrier_standard_error_is": "from the difference between a cell's two interfaces", "chemical_potentials_against_the_elements_eV": {"In": -0.37, "Al": -0.85, "As": -0.37, "Eu": 0.0}, "cells": [{"contact_face": "(100)", "contact_strains_percent": [-0.9, -6.2], "area_angstrom2": 73.6, "formula": "Al15As40Eu22In18", "electron_barrier_eV": 0.52, "hole_barrier_eV": 0.84, "interface_energy_J_per_m2": -3.13, "rough_electron_barriers_at_the_semiconductors_upper_and_lower_faces_from_the_field_in_its_middle_eV": [0.96, 0.08], "depth_of_the_deepest_atom_whose_bonding_differs_from_the_bulks_angstrom": 4.2, "k_mesh": [4, 2, 1], "largest_force_eV_per_angstrom": 0.075, "relaxation_settled": true, "thickest_mixed_layer_angstrom": 8.0, "contact_atoms": 22, "contact_atoms_over_3.6_angstrom_from_the_semiconductors": 0, "structure_from_the_learned_potential": {"lattice_angstrom": [[0.0, 5.901, 0.0], [-12.467, 0.0, 0.0], [-2.217, -0.581, 38.806]], "species": ["Eu", "As", "As", "Eu", "Eu", "Eu", "As", "As", "Eu", "Eu", "Eu", "Eu", "In", "As", "As", "As", "In", "In", "Al", "Al", "Al", "As", "As", "As", "As", "As", "As", "In", "In", "In", "Al", "As", "Al", "As", "Al", "As", "As", "As", "As", "In", "In", "In", "Al", "As", "Al", "As", "Al", "As", "As", "As", "As", "In", "In", "In", "Al", "As", "Al", "As", "Al", "As", "As", "As", "As", "In", "In", "In", "Eu", "Al", "Al", "As", "As", "As", "Eu", "In", "Al", "As", "Eu", "In", "In", "As", "Eu", "Eu", "Eu", "As", "As", "As", "Eu", "Eu", "Eu", "Eu", "As", "Eu", "Eu", "Eu", "Eu"], "cartesian_positions_angstrom": [[-7.359, 5.203, -15.556], [-10.409, 5.008, -15.341], [-4.134, 4.676, -14.847], [-10.381, 2.11, -14.626], [-4.164, 1.708, -13.987], [-2.088, 4.388, -12.322], [-0.824, 1.482, -13.331], [-7.466, 1.497, -13.335], [-6.18, 4.42, -12.288], [-10.398, 5.541, -12.007], [-1.021, 1.543, -10.266], [-7.303, 1.563, -10.266], [-10.39, 2.758, -9.85], [-4.15, 2.612, -10.805], [-8.259, 4.602, -9.579], [-0.039, 4.595, -9.568], [-5.648, 3.895, -8.688], [-2.647, 3.906, -8.708], [-12.419, 5.883, -7.298], [-8.355, 5.876, -7.301], [-4.154, -0.015, -7.223], [-10.387, 1.432, -7.415], [-6.214, 1.424, -7.364], [-2.094, 1.43, -7.367], [-8.311, 4.554, -5.194], [-4.156, 4.554, -5.194], [0.0, 4.554, -5.194], [-10.389, 2.951, -5.194], [-6.233, 2.951, -5.194], [-2.078, 2.951, -5.194], [-8.311, 0.0, -3.117], [-10.389, 1.348, -3.117], [-4.156, 0.0, -3.117], [-6.233, 1.348, -3.117], [0.0, 0.0, -3.117], [-2.078, 1.348, -3.117], [-8.311, 4.554, -1.039], [-4.156, 4.554, -1.039], [0.0, 4.554, -1.039], [-10.389, 2.951, -1.039], [-6.233, 2.951, -1.039], [-2.078, 2.951, -1.039], [-8.311, 0.0, 1.039], [-10.389, 1.348, 1.039], [-4.156, 0.0, 1.039], [-6.233, 1.348, 1.039], [0.0, 0.0, 1.039], [-2.078, 1.348, 1.039], [-8.311, 4.554, 3.117], [-4.156, 4.554, 3.117], [0.0, 4.554, 3.117], [-10.389, 2.951, 3.117], [-6.233, 2.951, 3.117], [-2.078, 2.951, 3.117], [-8.311, 0.0, 5.194], [-10.389, 1.348, 5.194], [-4.156, 0.0, 5.194], [-6.233, 1.348, 5.194], [0.0, 0.0, 5.194], [-2.078, 1.348, 5.194], [-4.184, 4.357, 7.078], [-8.39, 4.62, 7.356], [-12.352, 4.736, 7.318], [-6.366, 2.959, 7.25], [-1.913, 3.092, 7.237], [-10.523, 2.692, 7.464], [-3.787, 6.258, 9.212], [-7.963, 5.804, 9.529], [0.014, 5.941, 9.537], [-6.431, 1.804, 9.634], [-1.456, 2.11, 9.865], [-10.232, 0.092, 10.771], [-9.429, 3.007, 10.367], [-6.403, 4.024, 11.21], [-1.353, 4.309, 11.114], [-3.742, 4.899, 11.984], [-3.884, 1.983, 12.644], [-11.435, 4.469, 12.935], [-0.317, 1.861, 12.501], [-6.916, 2.583, 13.508], [-9.673, 1.381, 13.688], [-5.844, 5.332, 14.442], [-1.851, 4.812, 14.593], [-3.5, 1.457, 15.764], [-9.785, 1.602, 16.657], [-6.758, 5.006, 17.89], [-0.458, 1.692, 16.886], [-10.054, 4.532, 16.54], [-6.567, 2.166, 16.648], [-3.622, 5.142, 17.993], [-0.609, 4.633, 17.531], [-3.18, -1.168, 23.192], [-0.02, 4.463, 20.446], [-8.977, 1.07, 19.438], [-6.449, 4.231, 20.855]]}, "structure_relaxed_in_r2scan": {"lattice_angstrom": [[0.0, 5.901, 0.0], [-12.467, 0.0, 0.0], [-1.872, -1.16, 36.915]], "species": ["Eu", "As", "As", "Eu", "Eu", "Eu", "As", "As", "Eu", "Eu", "Eu", "Eu", "In", "As", "As", "As", "In", "In", "Al", "Al", "Al", "As", "As", "As", "As", "As", "As", "In", "In", "In", "Al", "As", "Al", "As", "Al", "As", "As", "As", "As", "In", "In", "In", "Al", "As", "Al", "As", "Al", "As", "As", "As", "As", "In", "In", "In", "Al", "As", "Al", "As", "Al", "As", "As", "As", "As", "In", "In", "In", "Eu", "Al", "Al", "As", "As", "As", "Eu", "In", "Al", "As", "Eu", "In", "In", "As", "Eu", "Eu", "Eu", "As", "As", "As", "Eu", "Eu", "Eu", "Eu", "As", "Eu", "Eu", "Eu", "Eu"], "cartesian_positions_angstrom": [[-7.374, 5.047, -14.843], [-10.443, 5.085, -14.787], [-4.085, 4.82, -14.297], [-10.349, 2.185, -14.236], [-4.148, 1.835, -13.798], [-2.051, 4.386, -12.099], [-0.899, 1.719, -13.253], [-7.307, 1.926, -13.374], [-5.987, 4.49, -11.938], [-10.468, 5.554, -11.736], [-1.083, 1.548, -10.248], [-7.277, 1.619, -10.33], [-10.393, 2.74, -9.828], [-4.11, 2.532, -10.699], [-8.275, 4.625, -9.596], [-0.053, 4.58, -9.549], [-5.723, 3.871, -8.521], [-2.63, 3.877, -8.568], [-12.426, 5.87, -7.31], [-8.351, 5.867, -7.328], [-4.149, -0.04, -7.256], [-10.388, 1.418, -7.402], [-6.221, 1.386, -7.371], [-2.092, 1.399, -7.343], [-8.311, 4.554, -5.194], [-4.156, 4.554, -5.194], [0.0, 4.554, -5.194], [-10.389, 2.951, -5.194], [-6.233, 2.951, -5.194], [-2.078, 2.951, -5.194], [-8.311, 0.0, -3.117], [-10.389, 1.348, -3.117], [-4.156, 0.0, -3.117], [-6.233, 1.348, -3.117], [0.0, 0.0, -3.117], [-2.078, 1.348, -3.117], [-8.311, 4.554, -1.039], [-4.156, 4.554, -1.039], [0.0, 4.554, -1.039], [-10.389, 2.951, -1.039], [-6.233, 2.951, -1.039], [-2.078, 2.951, -1.039], [-8.311, 0.0, 1.039], [-10.389, 1.348, 1.039], [-4.156, 0.0, 1.039], [-6.233, 1.348, 1.039], [0.0, 0.0, 1.039], [-2.078, 1.348, 1.039], [-8.311, 4.554, 3.117], [-4.156, 4.554, 3.117], [0.0, 4.554, 3.117], [-10.389, 2.951, 3.117], [-6.233, 2.951, 3.117], [-2.078, 2.951, 3.117], [-8.311, 0.0, 5.194], [-10.389, 1.348, 5.194], [-4.156, 0.0, 5.194], [-6.233, 1.348, 5.194], [0.0, 0.0, 5.194], [-2.078, 1.348, 5.194], [-4.18, 4.399, 7.124], [-8.433, 4.582, 7.326], [-12.303, 4.732, 7.318], [-6.364, 2.976, 7.241], [-1.899, 3.125, 7.264], [-10.543, 2.611, 7.52], [-3.728, 6.379, 9.157], [-8.012, 5.818, 9.448], [0.133, 6.095, 9.479], [-6.376, 1.745, 9.585], [-1.458, 2.15, 9.986], [-10.166, 0.131, 10.777], [-9.383, 3.014, 10.417], [-6.391, 4.08, 10.956], [-1.356, 4.455, 10.988], [-3.873, 5.035, 11.841], [-3.972, 2.137, 12.493], [-11.319, 4.584, 12.909], [-0.494, 2.176, 12.652], [-7.126, 2.552, 13.238], [-9.875, 1.581, 13.702], [-6.073, 5.38, 14.074], [-1.942, 5.149, 14.238], [-3.781, 1.684, 15.524], [-10.13, 1.933, 16.791], [-6.95, 5.144, 17.107], [-0.763, 1.916, 16.274], [-10.139, 4.847, 16.212], [-6.824, 2.222, 16.211], [-3.811, 5.255, 17.437], [-0.822, 4.825, 17.103], [-2.84, -1.685, 21.666], [0.851, 3.641, 19.234], [-8.79, 0.738, 19.225], [-6.316, 3.669, 19.689]]}}], "notes_on_the_results": {"notes": ["in cell 1 the two interfaces together are rich in the semiconductor's anions, as the search could choose among a face's endings and add atoms; a real contact with fewer to draw on could have another barrier", "in cell 1 none of the contact's atoms is clear of the semiconductor's, so the Fermi level is the reacted layer's, which needn't be a metal", "a thin film of so reactive a metal may not keep the strain whose energy is taken out of the interface energy, and that strain energy is worth about 0.01 J/m², or under 1% of the interface energy", "in its cell the two crystals have mixed, so the interface isn't abrupt: the barrier there is that of the mixed layer found, and not of the contact's own crystal and face, and the interface energy includes the heat of that reaction, as far as this thin cell and short search let it go", "the search could add or remove atoms at the chemical potentials given, as if from a reservoir, and the interface energy includes what that gained; had the two crystals been their only source, with pure elements left over or the alloy's proportions shifted, the same cells would give −2.85 J/m², or less if those elements reacted in turn", "in cell 1 the thin contact has sheared, changed its structure or lost its order, as most atoms in its middle have left its crystal's sites, and the interface energy includes what that gained", "the learned potential has this contact's own cell up to 8% from r²SCAN's, so its choice of cells is less sure", "the learned potential has no spin; in r²SCAN the moments were started parallel, and some may have turned over; no other start was tried, though another order may lie lower, and the real crystal may be antiferromagnetic or nonmagnetic"]}, "run_times": ["structure search with the learned potential PET-MAD, 4 runs (68 to 145 atoms): 399 to 496 s each on 16 vCPUs (AMD EPYC).", "r²SCAN relaxation in our DFT code (95 atoms): 1,478 s on 16 vCPUs (Intel Xeon).", "r²SCAN single point in our DFT code (95 atoms): 2,323 s on 16 vCPUs (AMD EPYC).", "r²SCAN relaxation of the bulk contact, strained and unstrained, in our DFT code (1 atoms): 39 s on 4 vCPUs (AMD EPYC)."]}